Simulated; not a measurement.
{"film": "amorphous In–Ga–Zn oxide (In:Ga:Zn = 2:1:2)", "defect": "one added H", "method": "Plane-wave PAW DFT in VASP 6.6.1, with the potentials In_d, Ga_d_GW, Zn, O and H, at 450 eV, in a periodic amorphous cell of about 72 metal atoms, made self-consistent at the one k-point (¼, ¼, ¼). Each run begins with a rough one in PBEsol, which in a charged cell gives a BRMIX warning, as it starts from neutral atoms. Every run is a single point at a structure that r²SCAN relaxed in our DFT code, in a cell that a learned potential had quenched. A defect's structure is a minimum from a search about one site. It needn't be the lowest there, nor its charge the stable one. The cell has one defect for about 100 O, and a uniform background cancels any charge. Its O are matched to the perfect film's by the least movement, which also names any vacant site, and a distance from the defect is from the nearest of that site and its H. r²SCAN and LAK are meta-GGAs, and HSE06 is a screened hybrid. A shift is a core electron's binding energy, as XPS sees it, less its element's mean in the perfect cell. An initial-state shift has no hole, and is that of the depth of r²SCAN's 1s level, for the metals too. A shift with the hole comes from the cost in total energy of taking an electron from one atom's O 1s, In 3d, Ga 2p or Zn 2p shell and out of the cell, while the valence electrons relax, without spin, and the atoms and the other core electrons are held. That cost less the 1s level's depth is set against its mean over eight O, or two atoms of that metal, drawn at random from the perfect cell, and the difference is added to the initial-state shift. A defect's cell is aligned with the perfect one on the levels of the half of the atoms that lie furthest from the defect. The atoms described are any hydroxyl's O, the nearest metal to any H on metal and, where electrons are trapped, the nearby metal or pair of metals whose spheres gain most s electrons in r²SCAN. Beside an H, those must also match the metals that hold the electrons in our DFT code. If that leaves no O or no metal, the most changed one is added, which is that within 4 Å whose 1s level the defect moves most, up or down. In, Ga and Zn count as bonded to O within 2.65, 2.35 and 2.5 Å, and to H within 2.45, 2.2 and 2.25, and H to O within 1.3.", "film's_making": "The film is modelled by 7 cubic, periodic and stoichiometric cells of 161 atoms, with no surface and no hydrogen of their own. A learned potential cooled each from a melt, at 10 K/ps from 1,900 to 700 K, at no pressure. 1 more of this film's cells was dropped for beginning to crystallise. r²SCAN relaxed the cells to zero pressure, though a cube keeps a shear stress of about 1 GPa, and aged them: it put a vacancy (neutral, and +2) or a proton at each O, or a hydride beside each metal atom, relaxed, undid that and relaxed again, and kept any form that was over 0.04 eV lower with no O–O or metal–metal bond. A wider search can still find lower ones. A sputtered or ALD film isn't made so, and its structure may differ.", "known_errors": "An initial-state shift can have the wrong sign beside a defect: in our first 450 or so defects, r²SCAN's hole added 0.4 to 1.0 eV at a hydroxyl, and took 0.3 to 1.0 eV from a metal with trapped electrons, 0.2 ± 0.1 from a hydride's metal and 0.1 ± 0.2 from an O beside a vacancy. Beside a charged defect that was alone, with no free carriers, the shifts would be roughly 0.2 eV higher for each positive charge and lower for each negative one, which can be 100% of them, and that isn't added. The few drawn atoms leave the zero of the shifts with a hole unsure by about 0.04 eV, or 8% of a shift of 0.5 eV. In five defects' cells, a cutoff of 600 eV or four k-points moved r²SCAN's shifts by at most 0.01 eV, or 2% of their mean size. Between gases, such shifts were within about 5% of those of PySCF with all electrons, though each metal had only two or three gases. No larger cell was tried, and no second code has repeated a film.", "lab_check": "Against hydroxyls' measured O 1s shifts in eight crystalline hydroxides and oxyhydroxides, r²SCAN's were 14% (0.16 eV) off on average, mostly too small, which passes our bar of 25%. LAK's and HSE06's were 12% off. In amorphous InGaZnO₄, ZnGa₂O₄ and ZnAl₂O₄, seven separations of O 1s from a metal's line, less the same in that metal's own oxide, were 92% (0.23 eV) off in r²SCAN, which misses that bar, though the sources themselves scatter by 0.1 to 0.3 eV. The shifts of metal–metal bonds in GaSe and InSe had the right sign and were 33% too small, but are too few for a test. No shift at a vacancy or a hydride was checked.", "series": "XPS shifts: added H atoms in amorphous In–Ga–Zn oxide (In:Ga:Zn = 2:1:2)", "cell": {"name": "cell 6, site 87", "atoms_with_no_defect": "In28 Ga14 Zn28 O91", "side_Å": 12.82, "film's_density_g/cm³": 6.03}, "charge": "−1", "hydrogen_is": "H on metal", "atoms_within_4_Å_of_the_defect_or_described_below,_by_their_numbers_in_this_cell,_xyz_in_Å": "H 161: 0.00 0.00 0.00; Zn 55: 1.01 0.92 -0.89; In 3: 0.20 -1.83 0.41; O 79: -0.95 -2.35 -1.22; O 151: 0.94 2.70 -0.15; O 102: 2.13 -1.59 1.36; O 109: -1.17 2.11 1.81; O 107: 2.89 0.45 -0.81; O 89: 0.71 1.38 -2.79; O 139: -2.96 -0.70 1.13; O 87: -2.63 0.36 -1.99; O 100: -0.67 -2.43 2.20; Ga 33: -0.61 3.32 0.53; O 88: 1.65 -2.86 -0.90; Zn 62: 3.06 -1.53 -0.45; Zn 58: 2.62 0.06 2.29; In 14: -2.94 -1.85 -0.72; Ga 34: -2.76 1.19 2.05; Zn 50: -0.12 1.55 3.39; In 0: -1.23 0.46 -3.50; O 96: 1.13 0.03 3.60; Zn 46: -3.07 2.02 -0.97; O 138: 0.16 -1.13 -3.78; O 83: -1.95 0.18 3.47; Zn 47: -2.42 -1.55 2.77", "about_this_form": ["This form came from a search for H on metal, which usually isn't the lowest at this charge: in r²SCAN a hydroxyl beside a metal–metal bond is often lower."], "atoms": [{"line": "O 1s of atom 79", "is": "the most changed O within 4 Å", "neighbours_(and_how_many_O_each_metal_has)": "In at 2.06 Å (4 O), In at 2.10 Å (6 O), In at 2.23 Å (5 O)", "from_the_defect_Å": 2.81, "in_the_perfect_film": "Zn at 1.93 Å (4 O), In at 2.04 Å (5 O), In at 2.20 Å (6 O)", "moved_from_there_Å": 1.8, "initial-state_shift_in_r²SCAN_eV": -0.54, "of_which_the_change_from_the_perfect_film_eV": -0.37, "shift_with_the_hole_eV": {"r²SCAN": -0.81, "LAK": -0.82, "HSE06": -0.79}}, {"line": "Zn 2p of atom 55", "is": "the nearest metal to an H on metal", "neighbours": "O at 1.93, 1.94 and 1.97 Å; H at 1.63 Å; nearest metal Zn at 3.06 Å", "from_the_defect_Å": 1.63, "in_the_perfect_film": "O at 1.93, 1.94, 2.02 and 2.03 Å; nearest metal Zn at 3.16 Å", "moved_from_there_Å": 0.32, "initial-state_shift_in_r²SCAN_eV": 0.63, "of_which_the_change_from_the_perfect_film_eV": 0.59, "shift_with_the_hole_eV": {"r²SCAN": 0.27, "LAK": 0.24, "HSE06": 0.28}}], "other_atoms_within_4_Å": {"columns": "the atom (and its neighbours), its distance from the defect in Å, its initial-state shift in r²SCAN, and the change in that from the perfect film, in eV", "rows": ["In 3 (4 O and 1 H, was 5 O) 1.89 0.28 0.26", "O 151 (InGaZn) 2.86 -0.19 0.07", "O 102 (InZn3) 2.99 0.20 -0.12", "O 109 (Ga2Zn) 3.01 -0.03 0.11", "O 107 (InZn2, was In2Zn2) 3.03 -0.24 -0.03", "O 89 (In2Zn2) 3.19 0.32 0.08", "O 139 (In2GaZn) 3.25 -0.25 -0.02", "O 87 (In3Zn) 3.31 0.26 -0.15", "O 100 (InZn3) 3.35 0.01 0.16", "Ga 33 (4 O) 3.41 -0.07 0.02", "O 88 (In2GaZn) 3.42 0.37 -0.31", "Zn 62 (4 O) 3.45 0.23 -0.11", "Zn 58 (4 O) 3.48 0.01 0.08", "In 14 (6 O) 3.55 -0.30 -0.58", "Ga 34 (5 O) 3.64 0.09 0.13", "Zn 50 (5 O) 3.73 -0.19 0.08", "In 0 (5 O) 3.74 0.22 -0.01", "O 96 (Zn4) 3.77 0.30 0.02", "Zn 46 (4 O) 3.80 0.16 -0.01", "O 138 (In3Zn) 3.95 0.08 -0.01", "O 83 (Ga2Zn2) 3.99 -0.32 0.08", "Zn 47 (4 O) 4.00 0.04 0.07"]}, "initial-state_shifts_in_r²SCAN_of_the_cell's_91_O": {"mean_change_from_the_perfect_film_of_the_13_within_4_Å_eV": -0.04, "greatest_eV": {"here": 0.66, "at_the_same_sites_in_the_perfect_film": 0.73}, "number_over_+0.8_eV": {"here": 0, "at_the_same_sites_in_the_perfect_film": 0}}, "rough_addition_to_the_shifts_beside_the_defect_if_it_were_alone,_with_no_background_or_free_carriers,_as_a_point_charge_in_the_film's_calculated_static_permittivity_eV": -0.2, "mean_seconds_for_one_hole_on_16_vCPUs,_with_the_last_two_starting_from_r²SCAN's_orbitals": {"the start in PBEsol": 290, "r²SCAN": 478, "LAK": 676, "HSE06": 2767}, "run_times": ["r²SCAN ground state, with core levels and field gradients, in VASP, 2 runs (161 to 162 atoms): 481 to 588 s each on 16 vCPUs (AMD EPYC, Intel Xeon).", "single points with a core hole in r²SCAN, then LAK, then HSE06, in VASP, 2 runs (162 atoms): 3,593 to 4,831 s each on 16 vCPUs (AMD EPYC).", "LAK ground state, with core levels and field gradients, in VASP (162 atoms): 550 s on 16 vCPUs (AMD EPYC).", "HSE06 ground state, with core levels and field gradients, in VASP (162 atoms): 2,456 s on 16 vCPUs (AMD EPYC)."]}